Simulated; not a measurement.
{"material": "P-3m1 La₂O₃(0001) on Fm-3m Al(100)", "what": "A dielectric film's permittivity, and the inverse capacitance of its ideal interface, calculated in r²SCAN+rVV10", "check_against_measurements": "The interface capacitance from this method failed its check against measurements, so it is only an ideal, abrupt interface's and shouldn't be taken for a real device's. On six measured capacitors it did worse than guessing, being about 60 m²/F too low for two of amorphous Al₂O₃, for which sapphire stood in, and from 7 too low to 9 too high for the others. The permittivities were far better than guessing, but also missed the bars that were set beforehand: the static one through a few crystals with soft modes, and the electronic one narrowly.", "cell": {"method": "Both lattices are from r²SCAN+rVV10 in VASP, and the electrode is strained to fit the film. This is the pair's smallest fit, whose faces needn't be those that would grow. The learned potential PET-MAD, with D3's dispersion, relaxed 32 placings and chose the endings and how the two lie. r²SCAN+rVV10 in our DFT code then relaxed the stack to 0.01 eV/Å, within any symmetry that it nearly had, and with the electrode's last 3 Å held where that potential left it. The DFT runs have no spin. It wasn't searched for unstable modes, and nothing tests whether the two would react.", "film": {"bulk_lattice_lengths_A": [3.924, 3.924, 6.077], "atoms": 60, "thickness_between_outer_atoms_A": 22.9, "plane_at_the_interface_before_relaxing": "3 O"}, "electrode": {"bulk_lattice_lengths_A": [3.978, 3.978, 3.978], "atoms": 25, "thickness_between_outer_atoms_A": 8.3, "plane_at_the_interface_before_relaxing": "5 Al", "strain_in_the_plane": "+2.5% and −1.4%"}, "shortest_distance_across": "1.81 Å, from the electrode's Al to the film's O"}, "definitions": "The permittivity is along the film's normal. For a film of thickness t, 1/C per area is t/(ε ε₀) plus this one interface's inverse capacitance, and a capacitor's other interface adds its own. t counts from where the film would begin if all its atoms had the density of its middle, and each Å by which that plane is moved into the film adds 11.29/ε m²/F. A negative value only means that the film acts thinner than t. The added oxide thickness is the same quantity in Å of SiO₂. The electrode's imperfect screening is included. A small part of that, the Fermi level's rise within its bands, was worked out from its levels outside the program. Here t counts from 1.24 Å above the electrode's highest atom. Our DFT code's own output counts t from the input's dielectric_boundary, midway between the two sides, and lacks that small part, so it prints another value.", "with_relaxed_ions": {"method": "r²SCAN+rVV10, on 7×3 k-points with 0.15 eV of Gaussian smearing. A charged sheet over the film draws in 3×10¹² electrons per cm², and the values come from a straight line through the potential's change in the film. The ions relax in its field, at 0 K, with the film free along its normal and in shear but clamped in its plane. Constant forces cancel those that the first relaxation left.", "program": "Our DFT code (PAW, 500 eV)", "known_error": "The permittivity was a median of 4% from measurements at room temperature, on 39 crystals, but four of the five measured above 30 came out 18 to 110% too high. The inverse capacitance failed its check, and in trials on about 40 stacks a thicker film, a tighter relaxation or an electrode's finer k-mesh moved it by up to 0.8 m²/F, but for one that then fell into another structure.", "warnings": ["Some of these results are doubtful; see the notes after them."], "errors_from_the_lines_bend_and_any_leak_alone": {"permittivity": 0.3, "inverse_capacitance_m2_per_F": 0.07}, "static_permittivity": 25.3, "inverse_interface_capacitance_m2_per_F": 0.1, "added_oxide_thickness_A": 0.0, "notes_on_the_results": {"warnings": ["The gate stack's results may be inaccurate because the permittivity varies by 1.2% near the middle of the film. Use a thicker film of one material."]}}, "with_frozen_ions": {"method": "r²SCAN+rVV10, on 7×3 k-points with 0.15 eV of Gaussian smearing. A charged sheet over the film draws in 3×10¹² electrons per cm², and the values come from a straight line through the potential's change in the film. The ions are frozen.", "program": "Our DFT code (PAW, 500 eV)", "known_error": "The permittivity was 5% too high on average, against 36 measured crystals. This inverse capacitance wasn't compared with measurements. A k-mesh twice as fine moved it by up to 0.3 m²/F on ten electrodes. VASP repeated it within 0.5 on five of the six stacks that had a value in both codes.", "errors_from_the_lines_bend_and_any_leak_alone": {"permittivity": 0.03, "inverse_capacitance_m2_per_F": 0.2}, "electronic_permittivity": 4.42, "inverse_interface_capacitance_m2_per_F": -1.3, "added_oxide_thickness_A": -0.4}, "bulk_crystal": {"method": "The dielectric response of the film's bulk crystal in r²SCAN+rVV10, along the film's normal, at 0 K and in a fixed cell", "program": "our DFT code", "known_error": "Against measurements, the electronic value was 5% too high on average (41 crystals). The static one was a median of 5% off (43), but up to 60% too high where a mode is soft, and over three times too high in rutile.", "pressure_at_this_lattice_GPa": 0.3, "static_permittivity": 24.9, "electronic_permittivity": 4.42}, "structure": {"about": "As relaxed above. The first 60 atoms are the film's.", "cell_in_the_plane_A": [[3.924, 0.0], [-1.962, 10.195]], "symbols": "O La O La O O La O La O O La O La O O La O La O O La O La O O La O La O O La O La O O La O La O O La O La O O La O La O O La O La O O La O La O Al Al Al Al Al Al Al Al Al Al Al Al Al Al Al Al Al Al Al Al Al Al Al Al Al", "positions_A": "0.00 2.25 38.91; 1.96 1.11 38.30; 0.00 -0.01 36.79; 0.00 2.25 35.31; 1.96 1.12 34.65; 0.00 2.24 32.86; 1.96 1.11 32.21; 0.00 -0.04 30.72; 0.00 2.25 29.24; 1.96 1.11 28.58; 0.00 2.25 26.82; 1.96 1.15 26.13; 0.00 0.08 24.59; 0.00 2.22 23.08; 1.96 1.16 22.40; 0.00 2.22 20.43; 1.96 1.04 19.87; 1.96 9.71 18.50; 0.00 2.50 16.92; 1.96 1.28 17.33; 1.96 5.65 38.91; 0.00 4.51 38.30; 1.96 3.38 36.79; 1.96 5.64 35.31; 0.00 4.51 34.64; 1.96 5.65 32.86; 0.00 4.51 32.21; 1.96 3.38 30.72; 1.96 5.65 29.23; 0.00 4.52 28.58; 1.96 5.64 26.79; 0.00 4.51 26.13; 1.96 3.36 24.64; 1.96 5.64 23.17; 0.00 4.48 22.46; 1.96 5.67 20.75; 0.00 4.56 20.05; 1.96 3.84 18.42; 1.96 5.80 17.13; 0.00 4.90 16.06; 0.00 9.04 38.90; 1.96 7.91 38.30; 0.00 6.77 36.79; 0.00 9.05 35.31; 1.96 7.91 34.66; 0.00 9.04 32.88; 1.96 7.92 32.21; 0.00 6.80 30.71; 0.00 9.04 29.21; 1.96 7.92 28.54; 0.00 9.05 26.73; 1.96 7.89 26.11; 0.00 6.72 24.66; 0.00 9.10 23.17; 1.96 7.93 22.59; 0.00 9.06 20.77; 1.96 7.94 20.11; 0.00 6.85 18.46; 0.00 9.15 16.98; 1.96 7.89 16.02; 0.00 9.35 6.00; 1.96 9.35 8.03; 0.00 9.32 9.99; 1.96 9.31 11.93; 0.00 9.46 13.75; 1.96 3.23 6.00; 0.00 3.24 8.03; 1.96 3.27 10.03; 0.00 3.26 12.05; 1.96 3.05 14.00; 0.00 1.20 6.00; 1.96 1.20 8.03; 0.00 1.20 10.00; 1.96 1.23 11.92; 0.00 1.10 13.95; 1.96 7.31 6.00; 0.00 7.31 8.03; 1.96 7.28 10.07; 0.00 7.24 12.18; 1.96 7.55 14.25; 0.00 5.27 6.00; 1.96 5.27 8.03; 0.00 5.27 10.10; 1.96 5.29 12.26; 0.00 5.15 14.27"}, "run_times": ["structure search with the learned potential PET-MAD and D3 (85 atoms): 103 s on 16 vCPUs (Intel Xeon).", "r²SCAN+rVV10 relaxation of the stack in our DFT code (85 atoms): 471 s on 16 vCPUs (AMD EPYC).", "r²SCAN+rVV10 gating of the stack with frozen ions in our DFT code (85 atoms): 592 s on 16 vCPUs (AMD EPYC).", "r²SCAN+rVV10 gating of the stack with relaxed ions in our DFT code (85 atoms): 2,501 s on 32 vCPUs (AMD EPYC).", "r²SCAN+rVV10 dielectric response of the bulk crystal in our DFT code (5 atoms): 27 s on 16 vCPUs (AMD EPYC)."]}